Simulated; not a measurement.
{"stack_from_the_bottom_up": "W(110) | one sheet of graphene | Cu(111)", "subject": "The electrical resistance and the adhesion of a thin crystalline layer between two conductors, as at the floor of a via in a chip's wiring.", "series": ["W(110) | one sheet of graphene | another conductor (what changes is that conductor, and with it the match of the lattices)", "Cu(111) | one sheet of graphene | another conductor (what changes is that conductor, and with it the match of the lattices)", "Liners between W(110) and Cu(111) (what changes is the liner, which is one sheet, a film of about 1 nm, or a few such films)"], "method": {"structure": "Plane-wave PAW r²SCAN+rVV10 in our DFT code, at 0 K, with a smooth cutoff centred on 450 eV and no spin–orbit coupling. The slab has 98 atoms and 48 Å², with vacuum beyond it and a dipole correction. Its crystals share one plane lattice, at which each bulk was relaxed along the normal. Each lead's outer planes keep that bulk's spacing, and the upper ones move as one block. The rest was relaxed with 16 k-points in the plane and 0.2 eV of Gaussian smearing, without spin.", "search": "The learned potentials PET-MAD-XS and PET-MAD proposed forms, in 405 relaxations and short anneals. Those varied each crystal's translation and twin, and the number of each lead's atoms at its face (by whole formula units), which come from or go to its bulk. 2 of 2 independent searches ended within 0.01 J/m² of PET-MAD's lowest. r²SCAN+rVV10 relaxed 9 forms, and the lowest that kept both leads' crystals whole is given, whose start PET-MAD had put 0.02 J/m² over its own. The faces, their terminations and orientation, and the repeat were chosen, and not searched. The interfaces were kept sharp, so mixing and reaction weren't tried.", "resistance": "Landauer transmission at zero bias between two semi-infinite perfect crystals, from plane-wave PAW DFT in our DFT code, in r²SCAN, PBEsol, LAK (the meta-GGA of Lebeda, Aschebrock and Kümmel) and PBEsol+SOC (with spin–orbit coupling), all on one structure. The junction's potential comes from a slab of 178 atoms, with about 15 Å or more of each crystal, k-points that span 38 Å or more, a Gaussian smearing of 0.1 eV and no search for lower electronic states. Each crystal's potential comes from a bulk run of its own. The plane waves fade out smoothly around 450 eV in r²SCAN, 390 eV in PBEsol, 570 eV in LAK and 390 eV in PBEsol+SOC. The conductance per area, G, is averaged over the electrons' energies at 300 K, with the atoms at rest, and is summed over 112 inequivalent k-points in r²SCAN, on a fixed mesh of 22×10. With G₁ and G₂ the perfect crystals' ballistic conductances, the specific resistance is 1/G − (1/G₁ + 1/G₂)/2, a formula that takes the arriving electrons' directions to be randomised. 1 fΩ m² is 10⁻¹⁵ Ω m².", "adhesion": "The work of adhesion parts two materials. A bare lead is left with a perfect, pure face, for which any atoms come from or go to its bulk, and a film stays on its other side. Each half keeps the stack's plane lattice, and was shaken and relaxed by r²SCAN+rVV10, with no search for reconstructions. The energies are single points with 36 k-points and 0.15 eV of smearing, extrapolated to none, each with a search for lower electronic states, which tries other magnetic orders in r²SCAN+rVV10 only. rev-vdW-DF2 and vdW-DF-cx use r²SCAN+rVV10's structures, scaled evenly to their own mean volume of the two leads."}, "checks_and_errors": {"resistance": "This method missed its lab check. On sharp joins of 27 pairs of elemental metals, the main method differed from the resistances measured in cold, mostly sputtered multilayers by a factor of 1.8 on average, with 16 too high, and several off by over threefold. A magnet counted by a quarter of the sum of its two spins' resistances. Without the 4 pairs that mix most in those samples the mean factor was 1.6. Where two pairs' measurements differ by over 75%, it ordered them rightly 83% of the time. Through a layer of h-BN it was many orders of magnitude under the one measurement, whose transferred sheet may not have been in clean contact. We found no usable measurement for a conducting liner, a residue or a compound's join. As a second code, SIESTA with TBtrans repeated 88 of our smaller junctions in PBEsol, on the same structures and by the same formula. Of those, 53 had a liner or residue, and 81 were drawn at random. It gave no result on 2 more. It hadn't finished 2 more. Our DFT code's whole resistance differed from SIESTA's by a median 1.9%, and by at most 17%.", "adhesion": "Works of adhesion missed our lab check, on 12 similar pairs, nearly all with Cu. Clean cells at 0 K differed from the measurements, most of which were made hot, by 99% of their size on average (10 too high).", "our_tests_of_these_stacks": "In 12 stacks, longer leads with refined k-points moved the resistance by under 4%, but by 9% through graphene. In eight, denser k-points moved the work by under 1%. Relaxing 4 Å more of each lead moved the work by up to 3%, and the resistance by up to 4% in six joins and by 5, 9 and 21% through three crystalline films. In 11 such stacks drawn at random, a search of twice the effort from another seed found a form over 0.01 J/m² lower once, by 0.08 J/m². The match matters more: Mo(001) | TiN(001) | Mo(001) had about three times the resistance and twice the adhesion with Mo[100] along TiN[110], atom for atom, as with their cube axes aligned, at 8:9 cells.", "limits": "The film has no vacancies or grain boundaries, and its atoms are at rest, so it lacks a real film's own resistivity, and its resistance needn't rise with its thickness. A real liner is often amorphous, off its formula or oxidised. A small repeat has no widely spaced misfit dislocations, and fixes the crystals' orientation and strain."}, "layers_in_r²SCAN+rVV10": {"lower W": {"crystal": "bcc", "surface_cells": 7, "principal_strains_in_the_plane_percent": [-0.1, -2.4], "strain_along_the_normal_percent": 1.1}, "graphene": {"crystal": "graphene", "surface_cells": 9, "principal_strains_in_the_plane_percent": [2.6, 0.1], "height_from_its_lowest_atom_to_its_highest_A": 0.87, "mean_and_largest_distance_of_an_atom_from_its_crystal's_site_A": [0.25, 0.57], "least_angle_between_its_closest_rows_(zigzag_in_the_sheet)_and_those_of_the_crystal_below_deg": 6}, "upper Cu": {"crystal": "fcc", "surface_cells": 9, "principal_strains_in_the_plane_percent": [0.0, -2.4], "strain_along_the_normal_percent": 0.8, "least_angle_between_its_closest_rows_(zigzag_in_the_sheet)_and_those_of_the_crystal_below_deg": 0}, "atoms_added_to_the_lower_and_the_upper_lead's_perfect_face": [0, 0]}, "resistance": {"by_method": {"r²SCAN": {"specific_resistance_fOhm_m2": 5.91, "conductance_per_fOhm_m2": 0.144, "perfect_crystal's_ballistic_conductance_per_fOhm_m2": {"lower W": 0.84, "upper Cu": 1.13}, "percent_of_channels_reflected": {"lower W": 82.9, "upper Cu": 87.3}, "percent_that_must_reflect_for_want_of_a_channel_at_the_same_wavevector_of_this_cell": {"lower W": 18.0, "upper Cu": 39.0}, "change_in_the_resistance_on_every_other_k_point_percent": 0.4}, "PBEsol": {"specific_resistance_fOhm_m2": 4.6, "conductance_per_fOhm_m2": 0.179, "perfect_crystal's_ballistic_conductance_per_fOhm_m2": {"lower W": 0.922, "upper Cu": 1.13}, "percent_of_channels_reflected": {"lower W": 80.6, "upper Cu": 84.2}, "percent_that_must_reflect_for_want_of_a_channel_at_the_same_wavevector_of_this_cell": {"lower W": 19.0, "upper Cu": 34.0}, "change_in_the_resistance_on_every_other_k_point_percent": -1.1}, "LAK": {"specific_resistance_fOhm_m2": 8.18, "conductance_per_fOhm_m2": 0.1075, "perfect_crystal's_ballistic_conductance_per_fOhm_m2": {"lower W": 0.734, "upper Cu": 1.13}, "percent_of_channels_reflected": {"lower W": 85.3, "upper Cu": 90.5}, "percent_that_must_reflect_for_want_of_a_channel_at_the_same_wavevector_of_this_cell": {"lower W": 17.0, "upper Cu": 46.0}, "change_in_the_resistance_on_every_other_k_point_percent": -0.9}, "PBEsol+SOC": {"specific_resistance_fOhm_m2": 4.94, "conductance_per_fOhm_m2": 0.1664, "perfect_crystal's_ballistic_conductance_per_fOhm_m2": {"lower W": 0.795, "upper Cu": 1.13}, "percent_of_channels_reflected": {"lower W": 79.1, "upper Cu": 85.3}, "percent_that_must_reflect_for_want_of_a_channel_at_the_same_wavevector_of_this_cell": {"lower W": 18.0, "upper Cu": 42.0}, "change_in_the_resistance_on_every_other_k_point_percent": -1.9}}, "range_across_methods_as_percent_of_their_mean": 60.5, "what_it_adds_to_a_via_of_10_by_10_nm_in_r²SCAN_ohm": 59.1}, "adhesion": {"lower W | graphene": {"work_of_adhesion_J_m2": {"r²SCAN+rVV10": 1.32, "rev-vdW-DF2": 1.21, "vdW-DF-cx": 1.53}, "work_functions_of_the_parted_faces_in_r²SCAN+rVV10_eV": {"lower half": 5.04, "upper half": 4.17}}, "graphene | upper Cu": {"work_of_adhesion_J_m2": {"r²SCAN+rVV10": 0.81, "rev-vdW-DF2": 0.64, "vdW-DF-cx": 0.77}, "work_functions_of_the_parted_faces_in_r²SCAN+rVV10_eV": {"lower half": 3.99, "upper half": 4.99}}}, "other_low_forms": [{"r²SCAN+rVV10_energy_over_the_given_form_J_m2": 0.008, "r²SCAN_specific_resistance_fOhm_m2": 6.19}], "with_copper_for_comparison": {"Cu(111) | one sheet of graphene | Cu(111)": {"specific_resistance_fOhm_m2": {"r²SCAN": 21.9, "PBEsol": 17.9, "LAK": 26.0}, "work_of_adhesion_J_m2": {"r²SCAN+rVV10": 0.52, "rev-vdW-DF2": 0.4, "vdW-DF-cx": 0.48}}}, "bonds_and_charges_in_r²SCAN+rVV10": {"lower W | graphene": {"spacing_of_the_two_first_layers_A": 2.38, "their_ranges_of_heights_A": [0.12, 0.87], "pairs_of_the_two_materials": {"W-C": {"shortest_A": 2.24, "within_2.65_A": {"per_nm2": 37.3, "mean_A": 2.49}}}, "atoms_at_the_interface": {"lower W": {"W": {"atoms": 7, "mean_bader_charge_e": 0.24}}, "graphene": {"C": {"atoms": 18, "mean_bader_charge_e": -0.12}}}}, "graphene | upper Cu": {"spacing_of_the_two_first_layers_A": 2.86, "their_ranges_of_heights_A": [0.87, 0.14], "pairs_of_the_two_materials": {"C-Cu": {"shortest_A": 2.19, "within_2.5_A": {"per_nm2": 4.1, "mean_A": 2.19}}}, "atoms_at_the_interface": {"graphene": {"C": {"atoms": 18, "mean_bader_charge_e": -0.12}}, "upper Cu": {"Cu": {"atoms": 9, "mean_bader_charge_e": 0.01}}}}, "the leads' deeper relaxed planes": {"lower W": {"W": {"atoms": 14, "mean_bader_charge_e": 0.02}}, "upper Cu": {"Cu": {"atoms": 18, "mean_bader_charge_e": 0.01}}}, "net_bader_charge_e_per_nm2": {"lower W": 4.0, "graphene": -4.6, "upper Cu": 0.7}}, "structure": {"about": "The relaxed slab. Its first 14 atoms and its next 18 are perfect crystal, which the lower and the upper lead continue.", "cell_A": [[4.3613, 0.0, 0.0], [-2.1806, 11.0555, 0.0], [0.0, 0.0, 36.0]], "atoms_A": [["W", 2.181, 4.738, 8.76], ["W", 0.0, 3.159, 8.76], ["W", 2.181, 1.579, 8.76], ["W", 0.0, 0.0, 8.76], ["W", 0.0, 9.476, 8.76], ["W", 2.181, 7.897, 8.76], ["W", 0.0, 6.317, 8.76], ["W", 2.181, 3.159, 6.5], ["W", 0.0, 1.579, 6.5], ["W", 2.181, 0.0, 6.5], ["W", 2.181, 9.476, 6.5], ["W", 0.0, 7.897, 6.5], ["W", 2.181, 6.317, 6.5], ["W", 0.0, 4.738, 6.5], ["Cu", 0.017, 10.004, 26.931], ["Cu", 0.017, 0.177, 26.931], ["Cu", 2.197, 1.406, 26.931], ["Cu", 0.017, 2.634, 26.931], ["Cu", 2.197, 3.862, 26.931], ["Cu", 0.017, 5.091, 26.931], ["Cu", 2.197, 6.319, 26.931], ["Cu", 0.017, 7.548, 26.931], ["Cu", 2.197, 8.776, 26.931], ["Cu", 1.441, 10.004, 29.004], ["Cu", 1.441, 0.177, 29.004], ["Cu", 3.622, 1.406, 29.004], ["Cu", 1.441, 2.634, 29.004], ["Cu", -0.739, 3.862, 29.004], ["Cu", 1.441, 5.091, 29.004], ["Cu", -0.739, 6.319, 29.004], ["Cu", 1.441, 7.548, 29.004], ["Cu", -0.739, 8.776, 29.004], ["W", 2.148, 9.438, 15.532], ["W", -0.031, 7.864, 15.462], ["W", 2.149, 6.317, 15.431], ["W", -0.032, 4.77, 15.46], ["W", 2.147, 3.196, 15.531], ["W", -0.032, 1.612, 15.553], ["W", -0.03, 11.023, 15.554], ["W", 2.177, 7.911, 13.247], ["W", -0.004, 6.318, 13.226], ["W", 2.176, 4.724, 13.247], ["W", -0.004, 3.136, 13.294], ["W", 2.177, 1.566, 13.31], ["W", -0.003, 0.012, 13.31], ["W", -0.004, 9.498, 13.295], ["W", 2.182, 6.318, 11.009], ["W", 0.001, 4.731, 11.014], ["W", 2.179, 3.149, 11.028], ["W", -0.003, 1.576, 11.033], ["W", 2.178, 0.004, 11.034], ["W", 2.18, 9.486, 11.028], ["W", 0.001, 7.905, 11.014], ["C", 2.263, 3.803, 17.749], ["C", 0.081, 5.058, 17.687], ["C", 2.262, 6.316, 17.664], ["C", 0.081, 7.575, 17.688], ["C", 2.263, 8.83, 17.749], ["C", 0.069, 10.072, 17.916], ["C", 0.063, 0.155, 18.453], ["C", 2.243, 1.422, 18.453], ["C", 0.069, 2.56, 17.917], ["C", 2.998, 5.06, 17.587], ["C", 0.817, 6.316, 17.582], ["C", -1.363, 7.572, 17.586], ["C", 0.81, 8.829, 17.661], ["C", -1.382, 10.048, 17.966], ["C", 2.977, 0.178, 18.276], ["C", 0.797, 1.399, 18.278], ["C", 2.979, 2.585, 17.967], ["C", 0.81, 3.804, 17.663], ["Cu", 0.098, 9.959, 20.789], ["Cu", 0.088, 0.131, 20.646], ["Cu", 2.27, 1.436, 20.647], ["Cu", 0.1, 2.662, 20.791], ["Cu", 2.288, 3.888, 20.777], ["Cu", 0.105, 5.096, 20.755], ["Cu", 2.282, 6.311, 20.748], ["Cu", 0.104, 7.526, 20.753], ["Cu", 2.287, 8.734, 20.775], ["Cu", 1.53, 10.011, 22.792], ["Cu", 1.509, 0.189, 22.744], ["Cu", 3.69, 1.388, 22.746], ["Cu", 1.53, 2.621, 22.796], ["Cu", -0.655, 3.857, 22.82], ["Cu", 1.52, 5.088, 22.815], ["Cu", -0.664, 6.316, 22.813], ["Cu", 1.519, 7.544, 22.815], ["Cu", -0.656, 8.775, 22.818], ["Cu", -1.411, 10.011, 24.86], ["Cu", 2.941, 0.179, 24.851], ["Cu", 0.761, 1.401, 24.852], ["Cu", 2.951, 2.624, 24.862], ["Cu", 0.772, 3.855, 24.87], ["Cu", 2.95, 5.086, 24.874], ["Cu", 0.769, 6.318, 24.872], ["Cu", -1.411, 7.549, 24.873], ["Cu", 0.771, 8.78, 24.869]]}, "run_times": ["r²SCAN+rVV10 relaxation of a bulk crystal, in our DFT code (1 atoms): 11 s on 16 vCPUs (AMD EPYC).", "r²SCAN+rVV10 relaxation of a bulk crystal, in our DFT code, 2 runs (1 to 4 atoms): 6 to 7 s each on 8 vCPUs (AMD EPYC).", "r²SCAN+rVV10 relaxation of the bulk crystals on their common plane lattice, in our DFT code (1 atoms): 183 s on 16 vCPUs (Intel Xeon).", "search for the stack's forms with the learned potentials PET-MAD-XS and PET-MAD, 2 runs (98 atoms): 831 to 1,060 s each on 16 vCPUs (AMD EPYC).", "r²SCAN+rVV10 relaxation of the stack, in our DFT code, 9 runs (96 to 98 atoms): 1,088 to 2,853 s each on 16 vCPUs (AMD EPYC, Intel Xeon).", "r²SCAN+rVV10 single point of a strained bulk crystal, in our DFT code, 2 runs (1 atoms): 21 to 50 s each on 16 vCPUs (AMD EPYC).", "r²SCAN+rVV10 single point, in our DFT code, 6 runs (35 to 98 atoms): 668 to 4,076 s each on 16 vCPUs (AMD EPYC, Intel Xeon).", "r²SCAN+rVV10 relaxation of one of the parted halves, in our DFT code, 4 runs (35 to 63 atoms): 115 to 378 s each on 16 vCPUs (AMD EPYC, Intel Xeon).", "rev-vdW-DF2 relaxation of a bulk crystal, in our DFT code (1 atoms): 10 s on 16 vCPUs (AMD EPYC).", "rev-vdW-DF2 relaxation of a bulk crystal, in our DFT code (1 atoms): 7 s on 8 vCPUs (AMD EPYC).", "rev-vdW-DF2 single point, in our DFT code, 5 runs (35 to 98 atoms): 248 to 3,404 s each on 16 vCPUs (AMD EPYC, Intel Xeon).", "vdW-DF-cx relaxation of a bulk crystal, in our DFT code (1 atoms): 10 s on 16 vCPUs (AMD EPYC).", "vdW-DF-cx relaxation of a bulk crystal, in our DFT code (1 atoms): 5 s on 8 vCPUs (AMD EPYC).", "vdW-DF-cx single point, in our DFT code, 5 runs (35 to 98 atoms): 391 to 1,392 s each on 16 vCPUs (AMD EPYC, Intel Xeon).", "r²SCAN transmission in our DFT code, 2 runs (178 atoms): 75 to 76 s each on one H100.", "PBEsol transmission in our DFT code (178 atoms): 92 s on one H100.", "LAK transmission in our DFT code (178 atoms): 105 s on one H100.", "PBEsol+SOC transmission in our DFT code (178 atoms): 330 s on one H100."]}